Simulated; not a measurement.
{"formula": "Y5HfP6", "space_group": "C2/m", "property": "optical response and colour of a metal", "method": {"name": "r²SCAN", "program": "dft", "known_error": "In our tests on 21 metals, its reflectance near 633 nm missed the measured one by 4 percentage points in the median, but by 19 to 28 in copper, TiN and AuAl₂, and in an earlier test by 38 in VN."}, "notes": ["The spectrum is that of independent particles, without local fields or spin–orbit coupling. The free electrons' damping isn't calculated, but taken as 0.1 eV. The transitions between bands are smeared by 0.1 eV, and their lifetimes, which would smooth peaks and dips, are left out.", "A reflectance is a flat surface's at normal incidence, and the colour is that of its mirror reflection in daylight. They and ε are means over polarisations. The film is free-standing and has that mean ε, and the sunlight is AM1.5G. The sphere is far smaller than the wavelength, and a value for a range is a mean over photon energy.", "The lowest plasmon is taken as the first energy at which ε₁ rises through zero with an ε₂ under 2, or under 5 if that zero is sharp. The strongest peak of energy loss can lie far higher."], "values": {"unscreened_plasma_energy_of_free_electrons_eV": 3.44, "least_unscreened_plasma_energy_over_polarisations_eV": 3.33, "polarisation_of_plasmon_and_onset": "none, as they are those of the mean ε", "lowest_plasmon_eV": 0.96, "interband_onset_eV": null, "width_of_clear_window_above_plasmon_eV": 0.18, "reflectance_percent": {"450 nm": 37, "550 nm": 37, "633 nm": 37, "650 nm": 36}, "permittivity_at_633_nm": {"ε1": 11, "ε2": 9.3}, "interband_ε2": {"0.5 eV": 3.2, "0.75 eV": 0.89, "1 eV": 0.45, "1.25 eV": 2.9, "1.5 eV": 7.1, "2 eV": 9.6, "3 eV": 10, "5 eV": 8.6}, "colour_CIELAB": {"L*": 68, "a*": -1, "b*": 1, "C*": 1}, "sunlight_absorbed_by_an_opaque_piece_percent": 62, "daylight_through_a_10_nm_film_percent": 37, "width_of_hyperbolic_range_eV": 0.0, "absorption_of_a_small_sphere_in_water_um2_per_um3": {"400 to 700 nm": 12, "700 to 1350 nm": 5.1}, "mean_interband_ε2_from_800_to_2500_nm": 2.5}, "structure": {"cell": {"a": 6.852, "b": 11.86, "c": 6.852, "beta": 109.52}, "sites": [["Y", "2a", 0, 0, 0], ["Y", "4g", 0, 0.3309, 0], ["Y", "4h", 0, 0.166, 0.5], ["Hf", "2d", 0, 0.5, 0.5], ["P", "4i", 0.2604, 0, 0.7433], ["P", "8j", 0.2412, 0.3393, 0.742]], "relaxed_in": "r²SCAN", "starting_structure": "a calculated one from the Alexandria database"}, "ground_state": {"method": "r²SCAN", "program": "dft", "energy_above_hull_meV_per_atom": 2, "magnetic_order": "none"}, "notes_on_the_results": {"notes": ["The free electrons' plasma energy is 3.44 eV (3.6 at 35° from a, 3.4 at 16° from c and 3.3 along b). With the transitions between bands, the lowest plasmon lies at 0.96 eV, where the mean ε₁ rises through zero and ε₂, with the free electrons' part, is 1.8.", "Up to 8 eV, the mean ε₂ of the transitions between bands has a local peak of 11 at 2.3 eV. It is already over 1 at 0.3 eV, the lowest energy that is looked at, so no onset is given. But it falls under 1 higher up. Counting only energies below 5 eV, it stays there longest from 0.72 eV, and that stretch ends at 1.14 eV. It stays under 1 from the plasmon up to 1.14 eV, which is a clear window of 0.18 eV.", "Between 0.5 and 5 eV, a small sphere of it in water absorbs with its most prominent peak at 0.88 eV, where its cross-section for each volume is 40 μm² per μm³ and ε is −3.4 + 2.2i for the polarisation that absorbs most. The sphere's plasmon needs ε₁ near −3.5 and a small ε₂.", "From 6.40 eV to 6.47 eV, ε₁ is negative for one polarisation and positive for another. But to count as hyperbolic it has to be larger in size than ε₂ in both, and no such range is 0.05 eV wide. Within that stretch it comes nearest at 6.45 eV, where ε is −0.18 + 8.2i at 9° from c and 0.16 + 8.8i nearly perpendicular to the bc plane."]}, "run_times": {"this_property": ["r²SCAN single point with independent-particle optics (12 atoms, 252 k-points, 126-point k-mesh for the optics, 163 bands, k·p interpolation between the k-points): 48 s on 16 vCPUs (AMD EPYC)."]}}